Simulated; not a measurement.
{"formula": "KFe(NO3)(PO4)", "space_group": "P-1", "property": "relaxed structure and formation energy", "method": {"name": "r²SCAN+U (U = 2.5 eV on Fe)", "program": "dft", "known_error": "On oxides and halides with a U in our tests, it missed measured formation enthalpies by 0.03 eV per atom and volumes by 1% on average. Its competing phases and elements may have used any of our builds. Put on one zero, their energies agreed within 0.13 meV per atom in nine of ten, but about one magnetic run in fifty ended in another state."}, "notes": ["The hull is built from a list of measured and predicted phases of these elements, in the same method. Most of those were relaxed by a learned potential and then loosely by DFT, which in a few left the potential's cell as it was.", "The energies of the metals with a U, and of O₂, F₂ and Cl₂, each have a shift that is fitted to measured formation enthalpies.", "A label such as O1 counts that element's sites, in the structure's order.", "Our list of phases has no other structure of this formula, so none was compared.", "Its gap is called direct or indirect in the zone of the magnetic cell, which is twice as large as the crystal's primitive cell and folds its bands.", "In our tests on oxides, the gap in r²SCAN with a U missed measured ones by 0.5 eV on average, and was about as often too wide as too narrow.", "r²SCAN+U can choose the wrong magnetic order, or give one to a crystal that really has none."], "values": {"formation_energy_eV_per_atom": -1.732, "energy_above_hull_meV_per_atom": 0, "band_gap_eV": 2.84, "gap_is_direct": false, "least_direct_gap_eV": 2.86, "density_g_per_cm3": 2.83, "volume_Å3_per_atom": 13.44, "magnetic_order": "antiferromagnetic", "kind_of_order_is_decided_in_this_method": true, "net_moment_μB_per_formula_unit": 0.0, "dimensions_of_bonding": 3, "is_polar": false, "nearest_neighbours_Å": {"N–O": 1.23, "P–O": 1.54, "Fe–O": 1.93, "K–O": 2.82}, "neighbours": {"K": "10 O at 2.82 to 3.34 Å [1 more O at 3.61 Å]", "Fe": "6 O (4 at 1.93 to 1.97 and 2 at 2.22 to 2.27 Å) [FeO₆ octahedron, uneven bonds, angles 57 to 106°]", "P": "4 O at 1.54 Å", "N": "3 O (1 at 1.23, 1 at 1.26 and 1 at 1.27 Å)", "O1, O3 and O5": "1 P at 1.54 Å, 1 Fe at 1.93 to 1.95 Å (P–O–Fe 131 to 133°) and 1 K at 2.82 to 3.08 Å", "O2": "1 N at 1.27 Å, 1 Fe at 2.27 Å (N–O–Fe 92°) and 2 K at 3.01 and 3.25 Å", "O4": "1 P at 1.54 Å, 1 Fe at 1.97 Å (P–O–Fe 132°) and 2 K at 2.84 and 3.03 Å", "O6": "1 N at 1.26 Å, 1 Fe at 2.22 Å (N–O–Fe 94°) and 1 K at 3.34 Å", "O7": "1 N at 1.23 Å and 2 K at 2.92 and 3.02 Å"}, "shortest_distances_of_other_pairs_Å": {"K–P": 3.4, "K–N": 3.49, "K–Fe": 3.68}, "lowest_mixture_of_other_formulas": [{"formula": "FePO4", "space_group": "P-1", "share_of_atoms": 0.545, "formation_energy_eV_per_atom": -2.197, "structure_is_from": "the Materials Project"}, {"formula": "KNO3", "space_group": "Pnma", "share_of_atoms": 0.455, "formation_energy_eV_per_atom": -1.148, "structure_is_from": "the Materials Project"}], "energy_above_that_mixture_meV_per_atom": -12}, "structure": {"cell": {"a": 5.078, "b": 6.217, "c": 9.527, "alpha": 86.36, "beta": 80.12, "gamma": 88.79}, "sites": [["K", "2i", 0.1065, 0.3128, 0.3043], ["Fe", "2i", 0.2488, 0.2481, 0.8661], ["P", "2i", 0.3131, 0.742, 0.9326], ["N", "2i", 0.4485, 0.247, 0.5921], ["O", "2i", 0.1246, 0.6857, 0.0739], ["O", "2i", 0.1995, 0.2751, 0.6337], ["O", "2i", 0.2081, 0.9395, 0.8532], ["O", "2i", 0.3318, 0.5576, 0.8311], ["O", "2i", 0.4041, 0.2172, 0.0372], ["O", "2i", 0.4097, 0.7821, 0.3115], ["O", "2i", 0.4552, 0.7513, 0.5352]], "relaxed_in": "r²SCAN+U (U = 2.5 eV on Fe)", "before_relaxation": {"source": "a calculated one from the Open Quantum Materials Database", "space_group": "P-1", "cell": {"a": 4.974, "b": 6.136, "c": 9.383, "alpha": 86.6, "beta": 80.48, "gamma": 88.66}, "sites": [["K", "2i", 0.1029, 0.295, 0.3144], ["Fe", "2i", 0.2452, 0.2481, 0.8635], ["P", "2i", 0.3193, 0.7424, 0.9299], ["N", "2i", 0.4587, 0.2407, 0.5866], ["O", "2i", 0.1345, 0.6853, 0.0756], ["O", "2i", 0.201, 0.2706, 0.6265], ["O", "2i", 0.2045, 0.9391, 0.8475], ["O", "2i", 0.3362, 0.5545, 0.8258], ["O", "2i", 0.3886, 0.2126, 0.043], ["O", "2i", 0.3969, 0.7883, 0.3133], ["O", "2i", 0.44, 0.7591, 0.5437]]}}, "notes_on_the_results": {"notes": ["DFT reaches this structure both by itself and after a learned potential has taken the relaxation's first steps. No distortion of lower symmetry was looked for, except any that an order of spins or orbitals brings, so the crystal may be unstable against one.", "Through its 6 O, Fe shares an edge with 1 N, and corners with 4 P. Through its 4 O, P shares corners with 4 Fe. Through its 3 O, N shares an edge with 1 Fe. That count leaves out K.", "The formation energy is relative to bcc K, Fe's fitted energy, black P (measured enthalpies usually start from red P or else from white P, which lies higher), N₂ molecules and O₂'s fitted energy.", "The FePO₄ in the mixture lies 17 meV per atom below a measured form, which is in space group P3_121 (COD 1518115).", "Occupations of the d shells' natural orbitals, out of 1 for each spin, with U = 2.5 eV on Fe: Fe, majority 1.00 × 3, 0.99 × 2 and minority 0.24, 0.22, 0.10, 0.09, 0.08."]}, "run_times": {"relaxation_and_ground_state": ["The learned potential PET-OMat, first guess at the structure, which DFT may not use (22 atoms): 12 s on 4 vCPUs (AMD EPYC).", "r²SCAN+U single point, 26 runs (spin-polarised): from 6 s (22 atoms, 36 k-points) to 52 s (44 atoms, 72 k-points) on 16 vCPUs, summing to 7.2 min.", "r²SCAN+U single point (22 atoms, 36 k-points, light settings): 19 s on 4 vCPUs (Intel Xeon).", "r²SCAN+U relaxation, 2 runs (22 atoms, spin-polarised, 7 steps): 35 s (32 k-points) and 47 s (24 k-points) on 16 vCPUs (Intel Xeon).", "r²SCAN+U single point with band energies, 2 runs (44 atoms, 72 k-points, spin-polarised): 2.0 min (bands at 38 k-points) and 2.1 min (bands at 80 k-points) on 16 vCPUs (Intel Xeon).", "Together these used 3.4 vCPU-hours."]}}